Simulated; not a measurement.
{"formula": "FeAu3O6", "space_group": "C2/m", "property": "orbital make-up of the electronic states", "method": {"name": "r²SCAN+U (U = 2.5 eV on Fe), with Löwdin's projections of the states", "program": "our DFT code", "known_error": "In our tests on eleven compounds of Cr to Ni, VASP's U, which acts on other orbitals than our DFT code's, gave the d states 1 to 9 points more of the valence edge, in one made the lowest empty state another band's, and moved the d states' centre up by up to 0.4 eV and the anion's p down by up to 0.6 in the five where those were compared, while another choice of orbitals often changes a share by 10 to 60% of itself."}, "notes": ["Our DFT code projects the states on free atoms' orbitals, made orthogonal by Löwdin's method, and our own script averages over energy, so counts and shares are approximate.", "A shell's centre is the mean energy of the middle 80% of its filled states, over all its element's atoms, and its marks are the means around their 10% and 90% points. Its count includes its share of the bonds, so a formally empty shell has one too.", "What a shell has below the lowest energy that is counted, as in the 2s bands of N, O and F, is left out, so its count can be short.", "Energies are from the valence-band top, and states are counted down to −12 eV. A shell may have gaps between its marks, so its centre is a mean and needn't be a level. Weight in a distant band can pull a mark far out, and the centre too.", "The U lowers the filled states of the shell that it acts on and raises the empty ones, so these figures depend on its size.", "The shares of the highest filled and the lowest empty state are means over any states that are degenerate with them. Those within 0.3 eV can differ, since a flatter band nearby can outweigh that state.", "The rest of the states lies in shells that aren't named, such as most elements' outer s, or in no orbital, as between the atoms. Most metals' empty p shells aren't projected on, so their neighbours' counts and shares take in part of that weight.", "These states are calculated without spin–orbit coupling, which would split Au 5d.", "The remaining notes are on the crystal's structure and ground state.", "In our tests on oxides, the gap in r²SCAN with a U missed measured ones by 0.5 eV on average, and was about as often too wide as too narrow.", "r²SCAN+U can choose the wrong magnetic order, or give one to a crystal that really has none."], "structure": {"cell": {"a": 9.36, "b": 6.309, "c": 4.382, "beta": 90.78}, "sites": [["Fe", "2a", 0, 0, 0], ["Au", "2b", 0, 0.5, 0], ["Au", "4f", 0.25, 0.25, 0.5], ["O", "4i", 0.1721, 0, 0.7172], ["O", "8j", 0.0837, 0.2486, 0.217]], "relaxed_in": "r²SCAN+U (U = 2.5 eV on Fe)", "starting_structure": "a guess, made by putting other elements into another crystal's structure, and relaxing or resizing it with learned potentials"}, "values": {"filled_shells": {"Fe 3d": {"electrons_per_atom": 5.6, "centre_eV": -6.29, "lower_mark_eV": -7.9, "upper_mark_eV": -2.3}, "Au 5d": {"electrons_per_atom": 8.8, "centre_eV": -4.33, "lower_mark_eV": -7.2, "upper_mark_eV": -1.7}, "O 2p": {"electrons_per_atom": 5.0, "centre_eV": -3.74, "lower_mark_eV": -7.4, "upper_mark_eV": -0.9}}, "shares_within_0.3_eV_of_the_valence_band_top_percent": {"O 2p": 69, "Au 5d": 27, "Fe 3d": 2, "the rest": 2}, "shares_within_0.3_eV_of_the_conduction_band_bottom_percent": {"Au 5d": 39, "O 2p": 38, "Fe 3d": 12, "the rest": 11}, "shares_of_the_highest_filled_state_percent": {"O 2p": 64, "Au 5d": 30, "Fe 3d": 2, "the rest": 4}, "shares_of_the_lowest_empty_state_percent": {"Au 5d": 39, "O 2p": 26, "Fe 3d": 21, "the rest": 13}}, "ground_state": {"method": "r²SCAN+U", "program": "our DFT code", "energy_above_hull_meV_per_atom": 0, "magnetic_order": "antiferromagnetic"}, "run_times": {"this_property": ["Our DFT code, r²SCAN+U single point with density of states (20 atoms, 75 k-points, 847-point k-mesh for the density of states, spin-polarised): 52 s on 16 vCPUs (AMD EPYC)."]}}